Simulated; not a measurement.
{"formula": "Fe6Ge5", "space_group": "C2/m", "property": "relaxed structure and formation energy", "method": {"name": "r²SCAN", "program": "dft", "known_error": "On magnetic metals in our tests, it missed measured formation enthalpies by 0.08 eV per atom and volumes by 2% on average."}, "notes": ["A learned potential took the relaxation's first steps, and DFT finished it. No distortion of lower symmetry was looked for, except any that an order of spins or orbitals brings, so the crystal may be unstable against one.", "The hull is built from a list of measured and predicted phases of these elements, in the same method. Most of those were relaxed by a learned potential and then loosely by DFT, which in a few left the potential's cell as it was.", "In our tests the cohesive energies of 22 transition metals missed by 0.4 eV per atom on average, and a compound carries its elements' errors in proportion.", "The states at the Fermi level are averaged over about 0.1 eV.", "A label such as Fe1 counts that element's sites, in the structure's order.", "The formation energy is relative to ferromagnetic bcc Fe and diamond Ge.", "Our list of phases has no other structure of this formula, so none was compared.", "r²SCAN puts the magnetic metals Cr, Fe and Co too low in energy beside many of their compounds, so one that has been made can seem unstable, most of all where that element is among its competing phases. In our tests, the formation energies of CoSb, Co₂P, Zr₂Co, HfCo₂, FeGe, FeSi and Cr₃Si lay about 0.1 to 0.2 eV per atom above measured ones, but those of Pt's alloys with Cr or Fe (CrPt₃, FePt, FePt₃ and Fe₃Pt) lay about as far below.", "r²SCAN can give a metal moments that are too large, or that the real one lacks, and can choose the wrong order."], "values": {"formation_energy_eV_per_atom": 0.048, "energy_above_hull_meV_per_atom": 103, "cohesive_energy_eV_per_atom": 4.26, "band_gap_eV": 0.0, "states_at_fermi_level_per_eV_per_atom": 0.42, "unenhanced_sommerfeld_coefficient_mJ_per_K2_per_mol_of_atoms": 0.98, "density_g_per_cm3": 8.0, "volume_Å3_per_atom": 13.17, "magnetic_order": "ferromagnetic", "kind_of_order_is_decided_in_this_method": true, "net_moment_μB_per_formula_unit": 12.62, "dimensions_of_bonding": 3, "is_polar": false, "nearest_neighbours_Å": {"Fe–Fe": 2.34, "Fe–Ge": 2.41}, "neighbours": {"Fe1": "6 Fe (2 at 2.46, 2 at 2.71 and 2 at 2.91 Å) and 6 Ge at 2.48 Å", "Fe2": "6 Fe (2 at 2.46, 2 at 2.68 and 2 at 2.86 Å) and 6 Ge (2 at 2.48, 2 at 2.49 and 2 at 2.51 Å)", "Fe3": "7 Ge at 2.43 to 2.65 Å and 4 Fe (2 at 2.86 and 2 at 2.91 Å)", "Fe4": "5 Fe (1 at 2.34, 2 at 2.62 and 2 at 2.81 Å) and 6 Ge (5 at 2.41 to 2.56 and 1 at 2.98 Å)", "Fe5": "6 Ge at 2.50 to 2.67 Å and 5 Fe at 2.62 to 2.81 Å", "Ge1": "7 Fe at 2.41 to 2.67 Å and 1 Ge at 2.72 Å", "Ge2": "8 Fe (4 at 2.48, 3 at 2.51 and 1 at 2.54 Å) and 2 Ge at 2.95 and 2.97 Å", "Ge3": "8 Fe (7 at 2.48 to 2.65 and 1 at 2.98 Å) and 3 Ge (1 at 2.97, 1 at 3.02 and 1 at 3.06 Å)", "Ge4": "7 Fe at 2.45 to 2.56 Å"}, "lowest_mixture_of_other_formulas": [{"formula": "Fe3Ge", "space_group": "Pm-3m", "share_of_atoms": 0.727, "formation_energy_eV_per_atom": -0.075, "structure_is_from": "the Materials Project"}, {"formula": "Ge", "share_of_atoms": 0.273}], "energy_above_that_mixture_meV_per_atom": 103}, "structure": {"cell": {"a": 9.849, "b": 7.941, "c": 7.773, "beta": 107.6}, "sites": [["Fe", "4e", 0.25, 0.25, 0], ["Fe", "4g", 0, 0.2514, 0], ["Fe", "4i", 0.0635, 0, 0.7728], ["Fe", "4i", 0.387, 0, 0.5199], ["Fe", "8j", 0.1988, 0.247, 0.3231], ["Ge", "4i", 0.1386, 0, 0.5018], ["Ge", "4i", 0.151, 0, 0.1109], ["Ge", "4i", 0.346, 0, 0.885], ["Ge", "8j", 0.0602, 0.3024, 0.7123]], "relaxed_in": "r²SCAN", "before_relaxation": {"source": "a calculated one from the Materials Project", "space_group": "C2/m", "cell": {"a": 9.887, "b": 7.816, "c": 7.798, "beta": 109.67}, "sites": [["Fe", "4e", 0.25, 0.25, 0], ["Fe", "4g", 0, 0.2477, 0], ["Fe", "4i", 0.0787, 0, 0.7788], ["Fe", "4i", 0.3763, 0, 0.4827], ["Fe", "8j", 0.2159, 0.2603, 0.3245], ["Ge", "4i", 0.1358, 0, 0.494], ["Ge", "4i", 0.1564, 0, 0.1274], ["Ge", "4i", 0.3506, 0, 0.8993], ["Ge", "8j", 0.0449, 0.3022, 0.7127]]}}, "run_times": {"relaxation_and_ground_state": ["r²SCAN single point, 27 runs: from 16 s (22 atoms, 45 k-points, spin-polarised) to 6.7 min (44 atoms, 96 k-points, spin-polarised, light settings) on 16 vCPUs, summing to 59 min.", "r²SCAN single point, 9 runs (spin-polarised): from 12 s (22 atoms, 175 k-points, light settings) to 4.2 min (44 atoms, 98 k-points, light settings) on one H100 GPU, summing to 12 min.", "r²SCAN single point, 6 runs (22 atoms, spin-polarised, light settings): from 2.8 min (144 k-points) to 5.4 min (175 k-points) on 4 vCPUs, summing to 24 min.", "r²SCAN single point, 3 runs (44 atoms, 98 k-points, spin-polarised, light settings): 21 to 33 min each on 32 vCPUs, summing to 74 min.", "r²SCAN relaxation, 4 runs (spin-polarised): from 2.6 min (44 atoms, 72 k-points, 2 steps) to 62 min (44 atoms, 72 k-points, 23 steps) on 16 vCPUs, summing to 84 min.", "r²SCAN relaxation (22 atoms, 144 k-points, spin-polarised, 7 steps): 37 s on one H100 GPU.", "r²SCAN single point, with its SCF unconverged, 6 runs (spin-polarised, light settings): from 3.3 min (22 atoms, 175 k-points) to 19 min (44 atoms, 98 k-points) on 16 vCPUs, summing to 64 min.", "r²SCAN single point with band energies (22 atoms, 320 k-points, bands at 236 k-points, spin-polarised): 5.9 min on 16 vCPUs (Intel Xeon).", "Together these used 98 vCPU-hours and 13 min of an H100."]}}